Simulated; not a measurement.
{"formula": "ZnMo2O7", "space_group": "P2_1", "property": "point defect", "of": {"defect": "N on O's site", "site": ["O", "2a", 0.3266, 0.5333, 0.1191]}, "method": {"name": "r²SCAN supercell at one k-point, searched from several starting structures in PBEsol, corrected for its size, and set against HSE06's band edges", "program": "VASP 6.6.1, with our DFT code for the band edges and the permittivity, and pydefect 0.10.1 for the correction", "known_error": "Twenty-four acceptors' levels were 0.26 eV from measured ones on average, and mostly too deep; formation energies were 0.5 eV off for Schottky and Frenkel pairs, nearly all in halides, and a like calculation of neutral oxygen vacancies was 0.8 eV off."}, "notes": ["Only the nearest neighbours are listed, so longer bonds may be left out.", "The remaining notes are on the crystal's structure and ground state.", "In a wide-gap oxide of Ti, V, Nb, Ta, Mo or W, the gap in r²SCAN is typically 0 to 15% below the measured edge of absorption, by our tests."], "caution": "Some of these results are doubtful; see the notes after them.", "structure": {"cell": {"a": 5.303, "b": 8.843, "c": 7.757, "beta": 84.76}, "sites": [["Zn", "2a", 0.148, 0, 0.3988], ["Mo", "2a", 0.3249, 0.4749, 0.8893], ["Mo", "2a", 0.3853, 0.6155, 0.3385], ["O", "2a", 0.0248, 0.5058, 0.8195], ["O", "2a", 0.1965, 0.4894, 0.4658], ["O", "2a", 0.2543, 0.7882, 0.409], ["O", "2a", 0.3099, 0.0889, 0.5983], ["O", "2a", 0.4023, 0.2853, 0.8654], ["O", "2a", 0.3266, 0.5333, 0.1191], ["O", "2a", 0.4558, 0.0772, 0.244]], "relaxed_in": "r²SCAN", "starting_structure": "a calculated one from the Alexandria database"}, "values": {"stable_charges": null, "transition_levels": null, "formation_energy_with_fermi_level_at_valence_band_top_eV": null, "formation_energy_with_fermi_level_in_mid_gap_eV": null}, "ground_state": {"method": "r²SCAN", "program": "our DFT code", "energy_above_hull_meV_per_atom": 52, "magnetic_order": "none"}, "notes_on_the_results": {"notes": ["Charges from +3 to −1 were calculated, in a supercell of 60 atoms whose images lie 9.8 Å apart. There, at one mean-value k-point, away from Γ, VASP relaxed 17 defect structures with PBEsol, and then, with r²SCAN, the best at each charge that the defect held. A relaxation stops, often at its first step in the second functional, once it is predicted to gain under 4 meV more in the first or 8 meV in the second, and that gain is counted. One that runs out of steps may have up to 50 meV left. The size correction (after Kumagai and Oba) uses a static permittivity of 6.3 to 8.3 by axis. Of three sites it is on the one that is lowest at a charge of −1, by 0.19 and 0.32 eV in PBEsol. Its other charges were started only there, and on another site its levels may differ. Of the seven sites that O has, only three were calculated.", "The band edges are HSE06's, by our DFT code, 4.9 eV apart. Aligned by the mean electrostatic potential, HSE06's valence-band top lies 0.84 eV below r²SCAN's, and its conduction-band bottom 0.35 eV above r²SCAN's, whose gap is 3.66 eV with the supercell's settings. Unless it is said below, a deep level stays put while those edges move, so its depth changes by that edge's shift.", "The defect's levels aren't settled, since at a charge of +3 the whole cell rearranged. Started from the same rearrangement, the perfect supercell gains nothing that matters in PBEsol, so the rearrangement is the defect's own, and reaches too far for this cell.", "The study goes on without counting those runs of the defect, so none of the numbers below is settled. As the Fermi level rises through the gap, the defect's charge goes from +2 to +1, then 0, then −1. (+2/+1) lies 0.86 eV above the valence-band top and 3.99 eV below the conduction-band bottom. (+1/0) lies 1.90 eV above the valence-band top and 2.96 eV below the conduction-band bottom. (0/−1) lies 2.10 eV above the valence-band top and 2.75 eV below the conduction-band bottom. A missing state could only deepen the acceptor level.", "At a charge of −1, it has 2 Mo at 1.84 Å, where O had 2 Mo at 1.86 to 1.90 Å. At a charge of 0, with one unpaired electron and 55% of the atoms' spin on one N, it has 2 Mo at 1.90 to 1.93 Å, where O had 2 Mo at 1.86 to 1.90 Å. At a charge of +1, it has 1 O at 1.45 Å and 2 Mo at 1.97 to 2.02 Å, where O had 2 Mo at 1.86 to 1.90 Å, and lies 0.9 Å off the site. At a charge of +2, with one unpaired electron and 73% of the atoms' spin on one N and one O, it has 1 O at 1.35 Å and 1 Mo at 2.07 Å, where O had 2 Mo at 1.86 to 1.90 Å (of which 1 Mo is now 2.12 Å away), and lies 1.0 Å off the site, and one O atom has moved 1.0 Å off its site.", "Formation energy, not settled: 4.06 eV with the Fermi level in mid-gap (1.63 eV at the valence-band top and 1.63 eV at the conduction-band bottom), under the conditions of growth that favour the defect most, with chemical potentials, counted from the elements at 0 K, of −1.03 eV for N and −1.22 eV for O, in equilibrium with N₂ gas at 1000 K and 1 bar, solid MoO₃ from the Materials Project and solid Mo₉O₂₆ from the Materials Project. These energies put the crystal 52 meV per atom above its competing phases of other formulas, so it is taken as level with them, which narrows the chemical potentials' range or fixes them.", "At a charge of 0 the defect can capture an electron from the conduction-band bottom, which frees 2.75 eV. Its luminescence isn't settled, since its levels aren't, so these numbers are only for information. The atoms then move, by 4.8 amu^½ Å in mass-weighted distance, and give 1.01 eV to phonons, so the emission peaks at 1.74 eV. Of that relaxation, 0.34 eV is the correction for the cell's size, mostly for the ions' polarisation beyond it. The motion and its forces are only those within the cell. By the forces that set off that motion, the phonons' mean energy is 61 meV, and so the Huang–Rhys factor is 17. That makes the band 0.59 eV wide at half its height in the cold, and 0.64 eV at 300 K. The two states' parabolas cross 0.75 eV up, which is the classical barrier to capture without light. Any error in HSE06's gap passes into these energies.", "At a charge of +3 at least one starting structure didn't settle, or rearranged the whole cell, and is left out.", "These further numbers aren't settled. Another state at a charge of +3 isn't counted, since the whole cell rearranged. If it is counted, then by r²SCAN's own states, at +3, +2, +1, 0 and −1, (+3/+1) lies 1.53 eV above the valence-band top.", "The remaining notes are on the crystal's structure and ground state.", "The crystal's relaxation moved far from the starting structure."]}, "run_times": {"this_property": ["Our DFT code, r²SCAN single point (20 atoms, 36 k-points): 18 s on 4 vCPUs (AMD EPYC).", "Our DFT code, HSE06 single point with band energies (20 atoms, 20 k-points, bands at 4 k-points): 2.8 min on 16 vCPUs (Intel Xeon).", "Our DFT code, r²SCAN single point with band energies (20 atoms, 60 k-points, bands at 4 k-points): 26 s on 4 vCPUs (AMD EPYC).", "Our DFT code, r²SCAN DFPT Γ-point phonons, permittivity and Born charges with their ground state (20 atoms, 36 k-points, further k-points of its own for the field's response): 78 s on 16 vCPUs (AMD EPYC).", "pydefect, finite-size charge corrections, 22 runs: 2 to 3 s each on 4 vCPUs, summing to 55 s.", "Its runs, timed or not, include those on the perfect crystal, and any on an element, but not those behind its hull of competing phases."]}}